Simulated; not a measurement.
{"formula": "TaFe2Pd9", "space_group": "P4/mmm", "property": "orbital make-up of the electronic states", "method": {"name": "r²SCAN, with Löwdin's projections of the states", "program": "our DFT code", "known_error": "In our tests on 61 crystals, our DFT code and VASP agreed within 0.05 eV on a centre and 1 point on a share nine times in ten, but another choice of orbitals often changes a share by 10 to 60% of itself, and typically moves a centre by 0.1 eV, or by 0.3 for an early metal's d and 0.7 for a metal's p."}, "notes": ["Our DFT code projects the states on free atoms' orbitals, made orthogonal by Löwdin's method, and our own script averages over energy, so counts and shares are approximate.", "A shell's centre is the mean energy of the middle 80% of its filled states, over all its element's atoms, and its marks are the means around their 10% and 90% points. Its count includes its share of the bonds, so a formally empty shell has one too.", "Energies are from the Fermi level, and states are counted down to −12 eV, or −17 for Ta 5d. A shell may have gaps between its marks, so its centre is a mean and needn't be a level. Weight in a distant band can pull a mark far out, and the centre too.", "Densities of states are of both spins, and are converged to about 5%, except beside narrow peaks and in dips. Those at the Fermi level are averaged over about 0.1 eV, so beside a steep edge they take in its tail.", "The rest of the states lies in shells that aren't named, such as most elements' outer s, or in no orbital, as between the atoms. Most metals' empty p shells aren't projected on, so their neighbours' counts and shares take in part of that weight.", "These states are calculated without spin–orbit coupling, which would split Ta 5d.", "The remaining notes are on the crystal's structure and ground state.", "r²SCAN puts the magnetic metals Cr, Fe and Co too low in energy beside many of their compounds, so one that has been made can seem unstable, most of all where that element is among its competing phases.", "r²SCAN can give a metal moments that are too large, or that the real one lacks, and can choose the wrong order."], "caution": "The crystal's structure or ground state is in some doubt; see the notes after the results.", "structure": {"cell": {"a": 3.886, "c": 11.681}, "sites": [["Ta", "1a", 0, 0, 0], ["Fe", "2g", 0, 0, 0.3411], ["Pd", "1c", 0.5, 0.5, 0], ["Pd", "2e", 0, 0.5, 0.5], ["Pd", "2h", 0.5, 0.5, 0.3326], ["Pd", "4i", 0, 0.5, 0.1656]], "relaxed_in": "r²SCAN", "starting_structure": "a guess, made by putting other elements into a known structure and scaling its cell"}, "values": {"filled_shells": {"Ta 5d": {"electrons_per_atom": 3.6, "centre_eV": -3.55, "lower_mark_eV": -5.7, "upper_mark_eV": -0.8}, "Fe 3d": {"electrons_per_atom": 6.3, "centre_eV": -4.16, "lower_mark_eV": -5.5, "upper_mark_eV": -1.3}, "Pd 4d": {"electrons_per_atom": 9.3, "centre_eV": -3.08, "lower_mark_eV": -5.2, "upper_mark_eV": -1.0}}, "states_at_the_fermi_level_per_eV_per_atom": 0.26, "mean_states_per_eV_per_atom_in_ranges_from_the_fermi_level": {"−1.5 to 0 eV": 0.98, "−0.3 to 0 eV": 0.59, "0 to 0.3 eV": 0.19, "0 to 1.5 eV": 0.75}, "shares_at_the_fermi_level_percent": {"Pd 4d": 54, "Fe 3d": 20, "Ta 5d": 7, "the rest": 19}, "states_at_the_fermi_level_per_eV_per_atom_of_its_element": {"Ta 5d": 0.21, "Fe 3d": 0.31, "Pd 4d": 0.19}}, "ground_state": {"method": "r²SCAN", "program": "our DFT code", "energy_above_hull_meV_per_atom": 3, "magnetic_order": "antiferromagnetic"}, "notes_on_the_results": {"notes": ["Within 1.5 eV of the Fermi level the density of states, per eV and atom and averaged over about 0.1 eV, is highest (1.39) at the lower end of that range. Within 1.5 eV of the Fermi level it is lowest (0.19) at +0.15 eV.", "The remaining notes are on the crystal's structure and ground state.", "In its magnetic order, a distortion strains the crystal by up to 0.3%, which is averaged out in the structure that is given."]}, "run_times": {"this_property": ["Our DFT code, r²SCAN single point with density of states (24 atoms, 135 k-points, 918-point k-mesh for the density of states, spin-polarised): 1.7 min on 16 vCPUs (AMD EPYC)."]}}